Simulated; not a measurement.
{"series": "W adatoms at steps of Hf", "what_changes": "the step", "about": "These values are gathered from the members' own records, and the series may have further members that aren't given here. A pair of members is compared in the methods that have both. The methods disagree on it if two put it in opposite orders, each by more than any stated margin, and it's otherwise too close to tell if one is within that margin. Signs are counted likewise. A percentage is null where the mean size is within the margin. Agreement between methods doesn't show that they're right.", "quantities": [{"quantity": "energy at the step's foot, from the terrace, in eV", "methods_and_checks": ["Plane-wave PAW in the DFT code. Sites and paths were searched on a learned potential that was corrected to each member's first method, and were converged in every semilocal one, while any hybrid's values are single points. The steps lie only four to six rows apart, and wider terraces weren't tried. That, the slab's thinness and its k-mesh can each move a small value by a large part of itself. It is negative where the step's foot binds the adatom more strongly than the terrace does. It wasn't checked against measurements."], "members": [{"member": "a B step (with a triangular microfacet) of Hf(0001)", "note": "Its own record lists a doubt, and the adatom is only metastable on the surface.", "r²SCAN+rVV10": -1.488, "RPBE": -1.413}, {"member": "an A step (with a square microfacet) of Hf(0001)", "note": "Its own record lists a doubt, and the adatom is only metastable on the surface.", "r²SCAN+rVV10": -1.464, "RPBE": -1.398}]}, {"quantity": "adsorption energy at the step's foot, in eV", "methods_and_checks": ["Plane-wave PAW in the DFT code. Sites and paths were searched on a learned potential that was corrected to each member's first method, and were converged in every semilocal one, while any hybrid's values are single points. The steps lie only four to six rows apart, and wider terraces weren't tried. That, the slab's thinness and its k-mesh can each move a small value by a large part of itself. An adsorption energy is from the clean slab and the free atom, and is negative where the atom binds. Against 26 measured adsorption energies of metal atoms, nearly all on metals, r²SCAN+rVV10's median error is 26% (0.53 eV; always guessing the measured median gives 15%), and it binds too strongly in 21. That misses our mark of 10%."], "members": [{"member": "a B step (with a triangular microfacet) of Hf(0001)", "note": "Its own record lists a doubt, and the adatom is only metastable on the surface.", "PBEsol": -7.644, "r²SCAN+rVV10": -6.704, "RPBE": -6.256}, {"member": "an A step (with a square microfacet) of Hf(0001)", "note": "Its own record lists a doubt, and the adatom is only metastable on the surface.", "PBEsol": -7.613, "r²SCAN+rVV10": -6.693, "RPBE": -6.238}], "agreement": {"margin": 0.02, "all methods": {"on_each_member's_sign": {"agree": 2, "disagree": 0}, "on_each_pair's_order": {"agree": 0, "disagree": 0, "too_close_to_tell": 1}}, "r²SCAN+rVV10 against PBEsol": {"on_each_member's_sign": {"agree": 2, "disagree": 0}, "on_each_pair's_order": {"agree": 0, "disagree": 0, "too_close_to_tell": 1}, "mean_difference": 0.93, "mean_absolute_difference_as_percent_of_the_mean_size": 12.2, "mean_absolute_difference_in_changes_between_members_as_percent_of_their_mean_size": 64.5}, "RPBE against PBEsol": {"on_each_member's_sign": {"agree": 2, "disagree": 0}, "on_each_pair's_order": {"agree": 0, "disagree": 0, "too_close_to_tell": 1}, "mean_difference": 1.38, "mean_absolute_difference_as_percent_of_the_mean_size": 18.1, "mean_absolute_difference_in_changes_between_members_as_percent_of_their_mean_size": 41.9}}}]}